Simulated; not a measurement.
{"material": "amorphous Ta₇₈Nb₁₂Hf₁₀ oxide", "nominal_atomic_percent": {"Hf": 2.9, "Nb": 3.48, "O": 71.01, "Ta": 22.61}, "how_its_cells_were_made": "The learned potential PET-MAD-S 1.6 cooled 6 melts of about 100 atoms (starting temperature 4300 to 4500 K) at 95 to 99 K/ps, with its pressure corrected to DFT's, to 45% of their starting temperature, and then to 300 K in a few ps. VASP, in r²SCAN+rVV10 without spin, then relaxed each glass's atoms and volume at 0 K. Springs kept the hot anions from pairing. So fast a quench leaves more disorder than a real glass has, and the composition may really crystallise or unmix.", "cell": "Number 6 of 6. One cell's values scatter about the glass's.", "atoms_in_the_cell": {"Hf": 2, "Nb": 4, "O": 69, "Ta": 22}, "structure": {"method": "A learned potential's quench, last relaxed in r²SCAN+rVV10 by our DFT code.", "cubic_cell_side_angstrom": 11.02, "positions_angstrom": {"Hf": [[6.57, 0.48, 5.71], [0.18, 1.88, 3.68]], "Nb": [[5.61, 10.69, 9.28], [8.4, 9.39, 7.61], [9.13, 2.09, 7.37], [3.36, 3.69, 7.76]], "O": [[6.07, 0.83, 3.56], [8.43, 2.34, 9.01], [0.44, 3.93, 3.74], [8.76, 4.97, 9.59], [8.03, 7.7, 8.28], [9.98, 6.0, 2.31], [10.73, 1.29, 7.8], [9.75, 2.41, 5.18], [10.23, 6.64, 7.5], [4.09, 2.19, 8.82], [10.12, 2.72, 0.09], [4.58, 7.88, 7.41], [10.82, 10.51, 10.37], [10.39, 9.58, 7.67], [8.96, 4.11, 6.9], [6.75, 5.66, 7.33], [3.34, 5.46, 1.04], [1.96, 6.72, 2.98], [7.72, 2.68, 3.38], [0.38, 8.93, 4.61], [7.09, 2.46, 6.04], [8.18, 5.23, 4.18], [2.09, 9.26, 0.94], [2.38, 6.34, 8.5], [5.95, 5.78, 2.65], [1.25, 1.18, 5.18], [7.45, 7.22, 0.87], [9.62, 1.12, 2.72], [3.9, 9.82, 9.41], [5.75, 0.42, 7.66], [3.85, 4.5, 9.62], [8.16, 4.54, 1.23], [6.9, 9.52, 6.41], [3.01, 2.59, 0.36], [6.71, 7.2, 5.26], [4.31, 7.8, 1.82], [3.5, 4.29, 3.33], [5.56, 1.02, 10.48], [5.08, 2.78, 1.51], [7.84, 10.16, 1.45], [1.44, 1.31, 9.77], [8.38, 7.79, 3.16], [11.0, 6.39, 5.1], [1.64, 3.67, 7.73], [9.45, 8.35, 10.47], [1.73, 8.23, 6.84], [5.85, 9.08, 10.71], [1.19, 4.29, 10.49], [1.44, 9.07, 9.3], [9.1, 8.51, 5.86], [3.54, 7.49, 10.25], [7.59, 10.08, 9.32], [8.37, 0.41, 6.95], [4.56, 10.87, 5.39], [3.62, 2.34, 6.28], [5.89, 9.18, 3.64], [8.01, 10.66, 4.33], [0.97, 6.92, 10.84], [2.24, 10.95, 7.45], [1.34, 2.44, 1.98], [0.87, 0.06, 2.86], [7.71, 1.8, 0.83], [10.83, 8.66, 1.81], [4.26, 6.68, 4.65], [6.42, 3.7, 10.26], [3.46, 1.28, 3.52], [4.42, 10.58, 1.46], [4.24, 4.99, 6.65], [3.0, 9.55, 3.73]], "Ta": [[0.22, 8.67, 11.01], [2.89, 8.11, 8.36], [8.24, 3.33, 10.81], [10.96, 7.93, 6.25], [2.9, 0.75, 5.88], [0.68, 10.9, 8.73], [4.08, 6.13, 2.86], [3.93, 8.97, 0.45], [7.73, 8.89, 0.12], [0.4, 5.75, 3.42], [2.46, 5.75, 10.45], [3.43, 2.72, 2.32], [5.3, 6.52, 6.33], [0.96, 2.57, 0.06], [7.82, 0.89, 2.49], [8.58, 5.75, 7.97], [4.61, 10.51, 3.33], [1.22, 9.35, 2.99], [7.59, 8.72, 4.52], [7.9, 6.03, 2.38], [4.76, 2.86, 10.47], [8.23, 3.51, 4.92]]}}, "density": {"method": "The volume that VASP's r²SCAN+rVV10 gave after the learned potential's quench.", "known_error": "It was 4% from the measured density (root mean square) in 45 oxide glasses and dense films.", "g_per_cm3": 7.21}, "thermal_conductivity": {"method": "Calculated by the harmonic theory of Allen and Feldman, in r²SCAN+rVV10 without spin, by our plane-wave PAW DFT code. That relaxed the cell's atoms again at its volume, to 0.003 eV/Å, and found its force constants by perturbation theory, at 500 eV and Γ. They were interpolated to 4×4×4 wavevectors, with the long-ranged forces of the Born charges. A mode's diffusivity sums its couplings to the others by the heat flux, and we gave that sum's delta function a Gaussian's standard deviation of 1.1 meV, which is four spacings of the lower half of the modes. The modes have Bose–Einstein statistics, and the structure is frozen at every temperature. Anharmonicity, the long free paths of sound waves, any electrons' heat and a film's interfaces are left out.", "known_error": "It usually reads low, and it failed its check on films. For about 55 bulk oxide glasses at room temperature, it gave a median 0.8 of the measured value, and 0.65 to 1.1 for eight in ten. About a quarter of those were measured as diffusivities, which we multiplied by our own heat capacities. For 19 oxide and nitride films the median was 0.8 too, but that range was 0.5 to 1.6, and it predicted the changes between one laboratory's films no better than assuming none. In–Zn and In–Ga–Zn oxides read 0.45 to 0.75, and no oxide of Hf or Zr could be checked. Other temperatures are nearly unchecked, and the cold values can be much lower still, as Si₃N₄'s was at 100 K.", "at_300_k_w_per_m_k": 0.706, "along_x_y_and_z_at_300_k_w_per_m_k": [0.716, 0.705, 0.697], "by_temperature_w_per_m_k": {"100 K": 0.377, "150 K": 0.504, "200 K": 0.593, "250 K": 0.658, "300 K": 0.706, "400 K": 0.769, "500 K": 0.806, "600 K": 0.829}}, "dielectric_response": {"method": "Perturbation theory in r²SCAN+rVV10 by our DFT code, on a shifted 2×2×2 mesh, with the ions' part from the harmonic modes at Γ. One soft mode can dominate that part in a cell.", "known_error": "These weren't themselves checked against measurements. In 356 oxide cells both constants were a median 2% above those of a method in VASP, whose static constant erred by about 25% against measured oxides. That one was 1.6 to 1.8 times too high for five of nine films with much La or Zr, and only 0.4 to 0.6 of the four highest measured constants, those of Nb₂O₅, SrTa₂O₆, LaLuO₃ and a bismuth borate.", "electronic_dielectric_constant": 4.4, "static_dielectric_constant": 22.2, "mean_born_charges_e": {"Hf": 5.57, "Nb": 5.55, "O": -2.53, "Ta": 6.43}}, "run_times": ["r²SCAN+rVV10 relaxation, perturbation theory with a field and Allen–Feldman sums in our DFT code (97 atoms): 572 s on 16 vCPUs (AMD EPYC)."]}